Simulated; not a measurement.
{"formula": "SrNi3B", "space_group": "Imma", "property": "Bader charges", "method": {"name": "r²SCAN, with Bader's analysis of the density", "program": "our DFT code", "known_error": "In our tests on over 100 crystals, our DFT code's and VASP's mean charges of an element differed by 0.01 e in the median, and by about 0.3 e at most, in perchlorates, where our DFT code's match a calculation with all the electrons."}, "notes": ["A Bader charge is not an oxidation state: in a salt it's usually smaller, and in an alloy it also counts how the atoms share the space.", "Our own script averages the atoms' charges, and gives any maximum of the density on a bond between two like atoms of a non-metal or metalloid to those atoms.", "Electrons between the atoms, as in an electride, count as an atom's unless the density has a maximum there."], "values": {"mean_charges_e": {"Sr": 1.34, "Ni": -0.31, "B": -0.4}, "mean_basin_volumes_Å3": {"Sr": 17.8, "Ni": 15.3, "B": 9.4}}, "structure": {"cell": {"a": 4.99, "b": 7.412, "c": 7.919}, "sites": [["Sr", "4e", 0, 0.25, 0.423], ["Ni", "4a", 0, 0, 0], ["Ni", "8g", 0.25, 0.5831, 0.25], ["B", "4e", 0, 0.25, 0.8702]], "relaxed_in": "r²SCAN", "starting_structure": "a calculated one, made by putting other elements into a structure from the Materials Project or the Crystallography Open Database and relaxing it with the learned potential PET-OMat"}, "ground_state": {"method": "r²SCAN", "program": "our DFT code", "energy_above_hull_meV_per_atom": 28, "magnetic_order": "none"}, "repeats": [{"of": "Bader's analysis", "report": ["The program critic2 divided VASP's r²SCAN density of our DFT code's structure among the atoms by Bader's method.", "Bader charges, in e, as each element's mean: Sr +1.33, Ni −0.31 and B −0.40."]}], "run_times": {"this_property": ["Our DFT code, r²SCAN single point with Bader charges (10 atoms, 640 k-points): 49 s on 4 vCPUs (AMD EPYC)."]}}